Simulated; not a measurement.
{"formula": "Sr2Ag2Al3", "space_group": "C2/m", "property": "optical response and colour of a metal", "method": {"name": "r²SCAN", "program": "dft", "known_error": "In our tests on 21 metals, its reflectance near 633 nm missed the measured one by 4 percentage points in the median, but by 19 to 28 in copper, TiN and AuAl₂, and in an earlier test by 38 in VN."}, "notes": ["The spectrum is that of independent particles, without local fields or spin–orbit coupling. The free electrons' damping isn't calculated, but taken as 0.1 eV. The transitions between bands are smeared by 0.1 eV, and their lifetimes, which would smooth peaks and dips, are left out.", "A reflectance is a flat surface's at normal incidence, and the colour is that of its mirror reflection in daylight. They and ε are means over polarisations. The film is free-standing and has that mean ε, and the sunlight is AM1.5G. The sphere is far smaller than the wavelength, and a value for a range is a mean over photon energy.", "r²SCAN puts the filled d bands of Ag too high, so any transitions from them begin too low, in a true metal by some tenths of an eV.", "The lowest plasmon is taken as the first energy at which ε₁ rises through zero with an ε₂ under 2, or under 5 if that zero is sharp. The strongest peak of energy loss can lie far higher. Over 8 eV ε₁ often grazes zero, so the plasmon can be many eV wide, and another zero could have counted. Its energy hasn't been tested against measurement."], "structure": {"cell": {"a": 11.671, "b": 4.378, "c": 7.792, "beta": 122.18}, "sites": [["Sr", "4i", 0.3676, 0, 0.2385], ["Ag", "4i", 0.3683, 0, 0.7977], ["Al", "2a", 0, 0, 0], ["Al", "4i", 0.1523, 0, 0.4297]], "relaxed_in": "r²SCAN", "starting_structure": "a calculated one from the Alexandria database"}, "values": {"unscreened_plasma_energy_of_free_electrons_eV": 4.27, "least_unscreened_plasma_energy_over_polarisations_eV": 3.52, "polarisation_of_plasmon_and_onset": "in the direction in which the crystal conducts best", "lowest_plasmon_eV": 10.47, "interband_onset_eV": null, "reflectance_percent": {"450 nm": 54, "550 nm": 55, "633 nm": 58, "650 nm": 58}, "permittivity_at_633_nm": {"ε1": -5.9, "ε2": 18}, "interband_ε2": {"0.5 eV": 51, "0.75 eV": 33, "1 eV": 24, "1.25 eV": 22, "1.5 eV": 21, "2 eV": 17, "3 eV": 9.7, "5 eV": 3.6}, "plasmonic_quality_−ε1/ε2_at_633_nm": 0.32, "colour_CIELAB": {"L*": 79, "a*": 3, "b*": 2, "C*": 3}, "sunlight_absorbed_by_an_opaque_piece_percent": 41, "daylight_through_a_10_nm_film_percent": 28, "width_of_hyperbolic_range_eV": 0.0, "absorption_of_a_small_sphere_in_water_um2_per_um3": {"400 to 700 nm": 19, "700 to 1350 nm": 6.2}, "mean_interband_ε2_from_800_to_2500_nm": 28}, "ground_state": {"method": "r²SCAN", "program": "dft", "energy_above_hull_meV_per_atom": 44, "magnetic_order": "none"}, "notes_on_the_results": {"notes": ["The free electrons' plasma energy is 4.27 eV (4.6 along b, 4.6 at 59° from c and 3.5 at 27° from a). The plasmon is given for light polarised in the direction in which the crystal conducts best. With the transitions between bands, the lowest plasmon lies at 10.47 eV, where that polarisation's ε₁ rises through zero and ε₂, with the free electrons' part, is 0.90.", "For light polarised in the direction in which the crystal conducts best, the ε₂ of the transitions between bands is already over 1 at 0.3 eV, the lowest energy that is looked at, so no onset is given. A clear window, in which it stays under 1 just above the plasmon, is looked for only where the plasmon lies under 5 eV.", "At 633 nm, by axis, ε is −8.9 + 21i at 51° from c, −6.8 + 21i along b and −2.0 + 14i at 19° from a. Depending on the polarisation, the reflectance runs from 51 to 63%, a contrast of 13 points by the unrounded values.", "The absorption of a small sphere of it in water has no strong, clear peak between 0.5 and 5 eV, but rises to 156 μm² per μm³ by 5 eV. The sphere's plasmon needs ε₁ near −3.5 and a small ε₂.", "From 2.36 eV to 3.76 eV, ε₁ is negative for one polarisation and positive for another, and that is the widest of several such stretches. But to count as hyperbolic it has to be larger in size than ε₂ in both, and no such range is 0.05 eV wide. Within that stretch it comes nearest at 3.40 eV, where ε is −7.2 + 7.0i at 52° from c and 1.3 + 8.3i at 20° from a."]}, "run_times": {"this_property": ["r²SCAN single point with independent-particle optics (7 atoms, 400 k-points, 200-point k-mesh for the optics, 93 bands, k·p interpolation between the k-points): 2.0 min on 4 vCPUs (AMD EPYC)."]}}